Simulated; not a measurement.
{"formula": "CaRu2O6", "space_group": "P-31m", "property": "lattice thermal conductivity", "of": {"temperature_K": 600}, "method": {"name": "the phonons' Boltzmann equation with three-phonon, four-phonon and isotope scattering but none by spins, and wave-like tunnelling between branches, on forces from r²SCAN", "program": "The DFT code, phono3py 4.13 and FourPhonon 1.3, with our own scripts for the force constants", "known_error": "In our test of r²SCAN near 300 K on 44 crystals that are bonded in three dimensions, it lay typically 13% above single crystals' measured values and 50% above polycrystals', and one in ten was off by a factor of 2. None of those was a metal or a magnet, or held hydrogen."}, "notes": ["The crystal is taken as perfectly ordered, and any mixing of its elements on one kind of site, as in a solid solution, would usually lower the conductivity, and greatly if their masses differ widely.", "The conductivity is a mean over directions, for the perfect lattice as it is at 0 K, whether or not that survives to this temperature.", "The force constants were fitted to the forces in 52 randomly displaced supercells, with Born charges found by perturbation theory with PBEsol+U, on the crystal as relaxed in that.", "The forces are those of the antiferromagnetic state that was calculated, at 0 K. Heat that the spins carry is left out, and so is their scattering of phonons. That scattering would lower the lattice's part, above all where the spins are disordered. In our test at 300 K, MnF₂, MnO and MnTe, and NiO and Fe₂O₃ with a U, came out at 0.7 to 1.4 times their measured conductivities, but Cr₂O₃ at 3.4 times.", "The strongest bonds set the cubic forces' share, which says little of a loosely held atom.", "The carriers' medians are weighted by the heat that each mode carries, and that of the free path needn't be the product of the other two. These medians follow whichever modes still carry the heat, so more scattering can raise them.", "The carriers' speed along a direction is only its part that way, and the figures that name no direction are of the mean.", "Branches are counted from the lowest at each wavevector.", "The phonons' mesh has 1,331 wavevectors, and a listed mode's share of the heat is that of all its equivalent wavevectors together. The modes nearest Γ also stand for the longer waves that the mesh misses, so their shares, and those of the lowest frequencies, depend on the mesh.", "Tunnelling between branches is in the conductivity, and is left out of the shares of the heat and of the medians. Tunnelling isn't calculated again for any figure in grains, with one isotope or without four-phonon scattering.", "The grains' walls are taken to scatter every phonon.", "The heat capacity and the diffusivity too are the vibrations' alone.", "Wavevectors q are in the reciprocal axes of the conventional cell.", "The remaining notes are on the crystal's structure and ground state.", "r²SCAN can choose the wrong magnetic order, or give one to a crystal that really has none."], "caution": "The crystal's structure or ground state is in some doubt; see the notes after the results.", "structure": {"cell": {"a": 5.176, "c": 4.906}, "sites": [["Ca", "1a", 0, 0, 0], ["Ru", "2d", "1/3", "2/3", 0.5], ["O", "6k", 0.3713, 0, 0.287]], "relaxed_in": "r²SCAN", "starting_structure": "a calculated one from the Alexandria database"}, "values": {"conductivity_W_per_m_K": 4.1, "conductivity_by_axis_W_per_m_K": {"a": 5.0, "b": 5.0, "c": 2.3}, "isotopically_pure_conductivity_W_per_m_K": 4.1, "conductivity_in_100_nm_grains_W_per_m_K": 3.4, "lattice_thermal_diffusivity_mm2_per_s": 1.4, "isochoric_heat_capacity_MJ_per_m3_K": 3.03, "heat_carriers": {"median_free_path_nm": 10, "median_speed_km_per_s": 2.8, "median_lifetime_ps": 3.5, "percent_of_heat_capacity_that_carries_half_the_heat": 2.1}, "heat_carriers_along_the_best_direction": {"median_speed_km_per_s": 2.3, "median_lifetime_ps": 3.2, "percent_of_heat_capacity_that_carries_half_the_heat": 1.3}, "heat_carriers_along_the_worst_direction": {"median_speed_km_per_s": 1.6, "median_lifetime_ps": 5.4, "percent_of_heat_capacity_that_carries_half_the_heat": 0.55}, "frequency_below_which_heat_is_carried_cm-1": {"50%": 81, "90%": 206}, "percent_of_heat_by_frequency_cm-1": {"0 to 50": 27, "50 to 100": 35, "100 to 150": 19, "150 to 200": 8, "200 to 250": 3, "250 to 300": 3, "300 to 350": 1, "over 350": 4}, "percent_of_heat_by_branch": {"1": 22, "2": 24, "3": 33, "4": 6, "5": 2, "6": 2, "7 to 27": 12}, "modes_that_carry_the_most_heat": [{"branch": 3, "at": "q = (1/11, 0, 0)", "equivalent_wavevectors": 6, "frequency_cm-1": 48, "speed_km_per_s": 7.0, "lifetime_ps": 15, "percent_of_heat": 5.7}, {"branch": 3, "at": "q = (1/11, 0, 1/11)", "equivalent_wavevectors": 12, "frequency_cm-1": 55, "speed_km_per_s": 6.2, "lifetime_ps": 6.5, "percent_of_heat": 3.4}, {"branch": 1, "at": "q = (1/11, 0, 1/11)", "equivalent_wavevectors": 12, "frequency_cm-1": 27, "speed_km_per_s": 2.9, "lifetime_ps": 30, "percent_of_heat": 3.3}, {"branch": 2, "at": "q = (1/11, 0, 1/11)", "equivalent_wavevectors": 12, "frequency_cm-1": 30, "speed_km_per_s": 3.5, "lifetime_ps": 18, "percent_of_heat": 2.9}, {"branch": 3, "at": "q = (0, 0, 1/11)", "equivalent_wavevectors": 2, "frequency_cm-1": 27, "speed_km_per_s": 4.3, "lifetime_ps": 46, "percent_of_heat": 2.3}, {"branch": 2, "at": "q = (1/11, 0, 0)", "equivalent_wavevectors": 6, "frequency_cm-1": 24, "speed_km_per_s": 3.5, "lifetime_ps": 20, "percent_of_heat": 2.0}, {"branch": 1, "at": "q = (1/11, 0, 0)", "equivalent_wavevectors": 6, "frequency_cm-1": 20, "speed_km_per_s": 2.8, "lifetime_ps": 26, "percent_of_heat": 1.6}, {"branch": 2, "at": "q = (2/11, −1/11, 1/11)", "equivalent_wavevectors": 6, "frequency_cm-1": 40, "speed_km_per_s": 3.0, "lifetime_ps": 25, "percent_of_heat": 1.3}], "heat_capacity_weighted_anharmonic_linewidth_percent_of_frequency": 2.9, "cubic_forces_at_classical_thermal_displacements_percent_of_harmonic": 23, "four_phonon_percent_of_heat_carrying_phonons_scattering": 11, "tunnelling_percent_of_conductivity": 9}, "ground_state": {"method": "r²SCAN", "program": "dft", "energy_above_hull_meV_per_atom": 0, "magnetic_order": "antiferromagnetic"}, "notes_on_the_results": {"notes": ["The conductivity would be 12% higher without four-phonon scattering, and unchanged in the relaxation-time approximation.", "Our own correction for the longest sound waves, which phono3py's mesh samples poorly, gives 9% of the conductivity.", "A separate calculation of its harmonic spectrum, by frozen waves, found no imaginary mode at its own wavevectors.", "The remaining notes are on the crystal's structure and ground state.", "Without a U, the gap in r²SCAN of a compound with moments on an open d shell can be several times too narrow.", "The ground state leaves out spin–orbit coupling, which is strong on Ru, and can change or remove the moments, and with them the order and any gap."]}, "run_times": {"this_property": ["Drawing of randomly displaced supercells: 2 s on 4 vCPUs (Intel Xeon).", "r²SCAN single point, 56 runs (spin-polarised): from 13 s (54 atoms, 2×2×2 k-mesh) to 59 s (90 atoms, 12 k-points) on 16 vCPUs, summing to 31 min.", "PBEsol+U single point, 2 runs (18 atoms, spin-polarised): 9 s (48 k-points) and 17 s (196 k-points) on 4 vCPUs (AMD EPYC).", "PBEsol+U relaxation (18 atoms, 48 k-points, spin-polarised, 5 steps): 12 s on 4 vCPUs (AMD EPYC).", "PBEsol+U single point with band energies, 3 runs (18 atoms, 196 k-points, spin-polarised): from 8 s (bands at 16 k-points) to 12 s (bands at 52 k-points) on 16 vCPUs (AMD EPYC), summing to 29 s.", "PBEsol+U DFPT permittivity and Born charges with their ground state (18 atoms, 144 k-points, 144-point k-mesh for the field's response in a reduced basis, spin-polarised): 2.5 min on 16 vCPUs (AMD EPYC).", "phono3py and FourPhonon, phonon Boltzmann transport with three-phonon scattering and randomly sampled four-phonon processes, after a fit of force constants to given forces (9 atoms, 1,331 three-phonon q-points): 3.6 min on 16 vCPUs (Intel Xeon).", "Together these used 10 vCPU-hours."]}}